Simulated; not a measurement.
{"formula": "PbSe", "space_group": "Fm-3m", "property": "relaxed structure and ground state", "method": {"name": "r²SCAN0", "program": "dft", "in_general": "The crystal is relaxed with density functional theory in a plane-wave PAW code, using r²SCAN0, a hybrid of r²SCAN with a quarter of exact exchange, with spin. DFT starts from a learned potential's guess (PET-MAD or PET-OMat) where that lies near the starting structure, and from the starting structure too where the guess goes far. A few collinear magnetic orders are tried wherever a moment survives, and the relaxation keeps the starting symmetry unless such an order lowers it. All this is at 0 K, for perfectly ordered crystals, without zero-point energy, spin–orbit coupling, a Hubbard U or long-range dispersion forces. Here r²SCAN relaxes each crystal first and searches its magnetic orders. r²SCAN0 then relaxes it again on a coarser k-mesh, and its energy is corrected to the usual mesh by the change that r²SCAN shows between the two. In HSE06, where we tested it, that leaves an error of about 2 meV per atom in an insulator, and up to 20 in a metal. Where both functionals give a crystal no moments and a gap of over 0.15 eV, and r²SCAN shows that the coarser mesh displaces its structure, that is corrected in the same way.", "caveats": ["r²SCAN0 is meant for wide gaps. In our tests, those that it put under 5 eV were 0.8 eV too wide on average.", "Spin–orbit coupling, which is left out, may narrow this gap. In our tests on 186 insulators with lead, pooled over methods from PBE and r²SCAN to hybrids and G₀W₀, it took 0.3 eV off the gap in the median, and up to 1.4."]}, "structure": {"cell": {"a": 6.157}, "sites": [["Pb", "4a", 0, 0, 0], ["Se", "4b", 0.5, 0.5, 0.5]], "relaxed_in": "r²SCAN0", "starting_structure": "a measured one from the Crystallography Open Database", "before_relaxation": {"space_group": "Fm-3m", "cell": {"a": 6.121}, "sites": [["Pb", "4a", 0, 0, 0], ["Se", "4b", 0.5, 0.5, 0.5]]}}, "values": {"volume_Å3_per_atom": 29.17, "density_g_per_cm3": 8.15, "formation_energy_eV_per_atom": -0.694, "band_gap_eV": 1.52, "least_direct_gap_eV": 1.52, "magnetic_order": "none"}, "measured": ["Measured at 298 K: a = 6.121 Å (Noda et al., Acta Crystallographica C, 1987; COD 9011360). The relaxed volume is 1.8% larger."], "notes_on_the_results": {"notes": ["Relaxed PbSe: space group Fm-3m, 2 atoms in the primitive cell, 29.17 Å³ per atom, 8.15 g/cm³", "Neighbours: Pb has 6 Se at 3.08 Å [PbSe₆ octahedron]. Se has 6 Pb at 3.08 Å.", "Formation energy: −0.694 eV per atom, from fcc Pb (space group Fm-3m) and trigonal Se (space group P3_121).", "Magnetism: no moments.", "r²SCAN had relaxed the crystal to 29.46 Å³ per atom.", "Band gap (r²SCAN0): 1.52 eV, direct, at L. Spin–orbit coupling, which is left out, may narrow this gap. In our tests on 186 insulators with lead, pooled over methods from PBE and r²SCAN to hybrids and G₀W₀, it took 0.3 eV off the gap in the median, and up to 1.4. On this structure r²SCAN's gap is 0.63 eV, and direct. r²SCAN0 is meant for wide gaps. In our tests, those that it put under 5 eV were 0.8 eV too wide on average."]}, "run_times": {"this_calculation": ["r²SCAN single point, 4 runs (2 atoms): from 1 s (5×5×5 k-mesh) to 2 s (864 k-points) on 4 vCPUs (Intel Xeon), summing to 7 s.", "r²SCAN relaxation (2 atoms, 7×7×7 k-mesh, 4 steps): 4 s on 4 vCPUs (Intel Xeon).", "r²SCAN0 relaxation (2 atoms, 5×5×5 k-mesh, 4 steps): 14 s on 16 vCPUs (Intel Xeon).", "r²SCAN single point with band energies, 2 runs (2 atoms, 7×7×7 k-mesh): 1 s (bands at 3 k-points) and 2 s (bands at 72 k-points) on 4 vCPUs (Intel Xeon).", "r²SCAN0 single point (2 atoms, 6×6×6 k-mesh): 11 s on 16 vCPUs (Intel Xeon).", "Together these used 7.6 vCPU-minutes."]}}